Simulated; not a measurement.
{"formula": "NaTlS2", "space_group": "R-3m", "property": "elastic stiffness", "method": {"name": "r²SCAN, from the stresses under strains of about 1% with the atoms relaxed, at 0 K", "program": "dft", "known_error": "In our tests of r²SCAN on semiconductors and insulators without moments, the bulk modulus was typically 6% from the measured one (167 crystals), and the shear modulus 4%, mostly too high (57)."}, "notes": ["The constants are the independent ones, in Voigt's notation, with x along a and y in the plane of a and b.", "The first three moduli are a polycrystal's, as Hill's means of Reuss's and Voigt's bounds, and they give the sound speeds and the Debye temperature. The hydrostatic bulk modulus is a single crystal's, in the limit of zero pressure. The minimum conductivity is Cahill's estimate of what vibrations alone would carry in the same solid fully disordered, at high temperature, and isn't the crystal's.", "An elastically stable crystal can still have unstable vibrations.", "The values leave out spin–orbit coupling."], "caution": "The crystal's structure or ground state is in some doubt; see the notes after the results.", "values": {"bulk_modulus_GPa": 45.9, "shear_modulus_GPa": 20.3, "young_modulus_GPa": 53.2, "poisson_ratio": 0.31, "elastically_stable": true, "elastic_constants_GPa": {"C11": 80.8, "C12": 46.7, "C13": 24.7, "C33": 67.3, "C44": 22.2, "C14": -4.1}, "density_g_per_cm3": 5.44, "hydrostatic_bulk_modulus_GPa": 45.0, "bulk_modulus_bounds_GPa": [45.0, 46.8], "shear_modulus_bounds_GPa": [19.6, 21.1], "universal_anisotropy_index": 0.44, "bulk_over_shear_modulus": 2.26, "young_moduli_along_x_y_z_GPa": [50.2, 50.2, 57.7], "linear_compressibilities_along_x_y_z_per_TPa": [5.79, 5.79, 10.6], "longitudinal_sound_speed_km_per_s": 3.66, "transverse_sound_speed_km_per_s": 1.93, "mean_sound_speed_km_per_s": 2.16, "debye_temperature_K": 229, "minimum_lattice_thermal_conductivity_W_per_m_K": 0.53}, "structure": {"cell": {"a": 3.922, "c": 20.023}, "sites": [["Na", "3a", 0, 0, 0], ["Tl", "3b", 0, 0, 0.5], ["S", "6c", 0, 0, 0.2426]], "relaxed_in": "r²SCAN", "starting_structure": "a calculated one from the Open Quantum Materials Database"}, "ground_state": {"method": "r²SCAN", "program": "dft", "energy_above_hull_meV_per_atom": 6, "magnetic_order": "none"}, "notes_on_the_results": {"notes": ["The remaining notes are on the crystal's structure and ground state.", "The crystal lies 6 meV per atom above another structure of this formula, one from Alexandria in space group Pna2_1.", "Without spin–orbit coupling, a narrow gap in r²SCAN of a compound of Sb, Te, Hg or Tl can be too wide as well as too narrow."]}, "run_times": {"this_property": ["r²SCAN relaxation in a fixed cell for the elastic constants, 5 runs (4 atoms, 242 k-points): from 7 s (2 steps) to 18 s (3 steps) on 4 vCPUs (Intel Xeon), summing to 68 s."]}}